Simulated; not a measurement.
{"what": "Modifying a surface, as before an etch: added F, on bare Al(100)", "coverage": "32 F atoms in the cell, which is 25.1 per nm², or 2 for each (1×1) cell of the unreconstructed face", "series": "The coverage changes, through 1, 4, 8, 12, 16, 24 and 32 in the cell.", "method": "Plane-wave PAW DFT in our DFT code, with a smooth cutoff centred on 570 eV, a Γ-centred 3×3 mesh, a dipole correction, and Gaussian smearing of 0.2 eV, extrapolated to zero. Slabs and gases were relaxed in r²SCAN+rVV10. RPBE and rev-vdW-DF2 are single points on the r²SCAN+rVV10 structures and lattice, and of those only rev-vdW-DF2 has dispersion. The cell keeps the untreated lattice, so a modified layer can be strained. Energies have no zero-point, thermal or spin–orbit terms, and none is a barrier. Each slab's energy had a search for lower electronic states, spin-polarised ones included. Each gas is the lowest of a few shapes, in each functional's own lowest spin, which needn't be the measured ground state.", "starting_surface": "Al₈₀, over 127.3 Å². The slab was cut from the bulk crystal, with 5 atomic layers. The lowest 2 are held at the bulk's places.", "search": "Basin hopping with short anneals, on the learned potentials PET-MAD-XS and PET-MAD-S (1.6), which have no spin, tried 28,990 structures, with the added atoms on the surface, in its bonds and beneath it. From the lowest, 200 more were tried on another learned potential. The lowest structures with other added elements were also tried here, first on a learned potential. The surface's own atoms could move, but none was added or lost. A structure didn't count if a molecule had come off, if two like added atoms had bonded, if one lay among the held atoms, or if it stood over 6 Å above the starting top. DFT calculated 19 of them and relaxed 4, with PET-MAD-S choosing the optimiser's steps. DFT ranked them without spin, apart from the few that had a search for lower states. The lowest in this cell needn't be the real surface's form, nor one that it can reach.", "known_errors": "This kind's check against measurements passed for structures, and missed for energies and levels. In r²SCAN+rVV10, 25 bond lengths of adatoms on metals, Si and Ge were off by a mean 1.3% (0.03 Å), and the commonest site was right in all 30 layers, though for I on Ni(100) the lowest structure was a rebuilt one, and not the measured overlayer. It overbound H, O, Cl and I on metals by a mean 12% of the bond to the free atom (0.41 eV in 14 cases, against a mark of 8%), and by 28% in the four with a halogen. On those 14, rev-vdW-DF2 erred by 12% and RPBE by 5%. They take the lowest calculated coverage, which can be below the measured one. In r²SCAN+rVV10, eight changes of a work function, ionisation energy or electron affinity were off by a mean 38% (0.51 eV, against a mark of 25%), and 11 of 12 measured signs were right. The largest error was 87% (2.6 eV), for O on diamond, where the search found a rebuilt layer that the real surface needn't have. Against nine measured enthalpies of reactions among main-group gases, the bare electronic energies were off by a mean 2% (0.16 eV) in r²SCAN+rVV10, 8% in RPBE, 5% in rev-vdW-DF2 and 2% in HSE06. Against four of tungsten's fluorides, which also lack spin–orbit coupling, r²SCAN+rVV10 overbound by a mean 7% (0.9 eV). Removal energies haven't been checked against measurements, and aren't etch rates. They can jump by several eV between coverages, with how well the hole heals. Of about 1,600 whose remaining atoms another calculation also reached, a fifth were over 10% lower with the rest in its lowest known form. RPBE's removal energies can be far below the others'. In one test each on Si, TiN and HfO₂, relaxing the slabs in RPBE at its own volume raised them by 1, 5 and 19% (up to 0.65 eV), which closed under a fifth of that difference. A second search, twice as hard and from another seed, ended over 0.05 eV a cell above or below the first in 3 of 78 plain overlayers, and in 33 of 76 rebuilt layers. Those 33 differed by a median 3% of the mean reaction energy (0.04 eV), and four by over 10%. On the same structures and one k-point, VASP differed from our DFT code by a mean 0.7% in both 173 reaction energies (0.01 eV) and 100 removal energies (0.03 eV). Lower structures can still have been missed. A rebuilt layer's shift of levels depends on the structure that its search ended in, which all the methods share. In 76 such layers a second search moved it by a mean 22% (0.24 eV) in r²SCAN+rVV10, and by up to 2 eV, with a change of sign. It moved 78 plain overlayers' shifts by a mean 4%, and seven of those by 0.05 to 0.5 eV.", "lowest_structure_in_r²SCAN+rVV10": "Back bonds broken in the cell: 60. Added atoms that lie beneath a neighbour: 8. Atoms other than H, N, O, S and halogens that lie over 1.2 Å from the starting places that they best match: 12 Al (up to 3.8 Å; 12 lifted by over 1.5 Å, and at most 2.4). With so many moved, another matching of the atoms could give far fewer broken and new bonds. New bonds among the surface's own atoms: 4 Al–Al.", "reaction_energies_eV (negative is downhill)": [{"reaction": "1/2 F₂(g) → F(surface)", "mean_from_the_starting_surface": {"r²SCAN+rVV10": -5.01, "RPBE": -4.37, "rev-vdW-DF2": -4.73}, "methods_on_its_sign": "they agree", "mean_from_24_to_32_in_the_cell": {"r²SCAN+rVV10": -5.31, "RPBE": -4.65, "rev-vdW-DF2": -5.04}}, {"reaction": "F(g) → F(surface)", "mean_from_the_starting_surface": {"r²SCAN+rVV10": -5.87, "RPBE": -5.34, "rev-vdW-DF2": -5.91}, "methods_on_its_sign": "they agree"}, {"reaction": "HF(g) → F(surface) + 1/2 H₂(g)", "mean_from_the_starting_surface": {"r²SCAN+rVV10": -2.2, "RPBE": -1.67, "rev-vdW-DF2": -2.02}, "methods_on_its_sign": "they agree"}], "taking_off_an_atom": {"about": "The energy to take one atom of the surface into the gas, alone or with ligands from within 5 Å. PET-MAD-S ranked up to 12 unlike atoms that have enough within that reach, mostly with only their own and the nearest others, and DFT relaxed what the easiest of those left behind. That had no further search, so each value is an upper bound on its reaction's energy in this cell. A lone atom was taken from a modified site. Bonds and moves are net changes, since a like atom can drop into the hole. Only these products were tried.", "from_this_surface": [{"leaves_as": "Al(g)", "its_unpaired_electrons_in_r²SCAN+rVV10": 1, "energy_eV": {"r²SCAN+rVV10": 4.54, "RPBE": 3.8, "rev-vdW-DF2": 3.99}, "methods_on_the_sign": "they agree", "bonds_cut": {"Al–Al": 8}, "atoms_tried": 2, "largest_move_of_the_rest_Å": 0.34}, {"leaves_as": "AlF(g)", "its_unpaired_electrons_in_r²SCAN+rVV10": 0, "energy_eV": {"r²SCAN+rVV10": 4.66, "RPBE": 3.35, "rev-vdW-DF2": 3.82}, "methods_on_the_sign": "they agree", "bonds_cut": {"Al–Al": 8, "Al–F": 2}, "its_ligands": "It had none of its 1 ligand, and took 1 from other atoms.", "atoms_tried": 3, "largest_move_of_the_rest_Å": 0.36}, {"leaves_as": "AlF₃(g)", "its_unpaired_electrons_in_r²SCAN+rVV10": 0, "energy_eV": {"r²SCAN+rVV10": 5.41, "RPBE": 3.3, "rev-vdW-DF2": 4.55}, "methods_on_the_sign": "they agree", "bonds_cut": {"Al–Al": 4, "Al–F": 4}, "its_ligands": "It had 3 of its 3 ligands already.", "atoms_tried": 3, "largest_move_of_the_rest_Å": 0.41}], "from_the_starting_surface": [{"leaves_as": "Al(g)", "its_unpaired_electrons_in_r²SCAN+rVV10": 1, "energy_eV": {"r²SCAN+rVV10": 4.15, "RPBE": 3.53, "rev-vdW-DF2": 3.69}, "methods_on_the_sign": "they agree", "bonds_cut": {"Al–Al": 8}, "atoms_tried": 1, "largest_move_of_the_rest_Å": 0.09}]}, "the_modified_layer": {"about": "All in r²SCAN+rVV10, as means over each group. For the surface's own atoms, two numbers are the values before and after the modification. Bonds are judged by distance. A back bond joins two of the starting surface's atoms, other than H and terminal groups, and counts as broken once it's 25% longer or another atom has gone into it. ICOHP (more negative for a stronger covalent bond, and not a bond energy) and the bond order ICOBI come from our DFT code's own, still provisional projection, and compare only between bonds of the same elements. Bader's charges are left out where their basins are in doubt. Löwdin's depend on the projection, and show only trends.", "added_atoms": [{"atoms": "24 F, bonded to 2 Al", "height_over_those_Å": 0.59, "Bader_charge_e": -0.9, "Löwdin_charge_e": -0.47, "F–Al": {"length_Å": 1.85, "range_Å": [1.81, 1.93], "ICOHP_eV": -4.95, "ICOBI": 0.37}}, {"atoms": "8 F, bonded to 2 Al, with at least one of those over 0.6 Å above it", "height_over_those_Å": -1.17, "Bader_charge_e": -0.91, "Löwdin_charge_e": -0.47, "F–Al": {"length_Å": 1.832, "ICOHP_eV": -4.98, "ICOBI": 0.37}}], "lowest_and_highest_added_atom_over_the_starting_top_Å": [1.18, 3.51], "mean_distance_to_the_nearest_like_added_atom_Å": {"F": 2.46}, "the_surface's_atoms": [{"atoms": "4 lifted Al, bonded to 4 F of the added atoms", "rise_Å": 2.16, "Bader_charge_e": [0.0, 2.15], "change_of_Löwdin_charge_e": 1.1, "back_bonds_an_atom": {"before": 8.0, "kept": 3.0, "broken": 5.0, "new": {"Al": 1.0}}, "kept_back_bonds": {"to": "Al", "length_Å": [2.82, 2.793], "ICOHP_eV": [-2.58, -1.87], "ICOBI": [0.39, 0.234]}}, {"atoms": "8 lifted Al, bonded to 6 F of the added atoms", "rise_Å": 2.35, "Bader_charge_e": [0.0, 2.65], "change_of_Löwdin_charge_e": 1.51, "back_bonds_an_atom": {"before": 8.0, "kept": 2.0, "broken": 6.0}, "kept_back_bonds": {"to": "Al", "length_Å": [2.82, 2.82], "ICOHP_eV": [-2.58, -0.75], "ICOBI": [0.39, 0.024]}}], "broken_back_bonds_in_the_cell": 60}, "levels_eV": {"work_function_before_and_after": {"r²SCAN+rVV10": [4.42, 4.6], "RPBE": [4.24, 4.43], "rev-vdW-DF2": [4.44, 4.69]}, "its_change": {"r²SCAN+rVV10": 0.18, "RPBE": 0.19, "rev-vdW-DF2": 0.25}}, "other_structures": {"others_that_r²SCAN+rVV10_relaxed_to_within_0.01_to_0.2_eV_a_cell": 1}, "structure": {"about": "Relaxed in r²SCAN+rVV10, in Cartesian Å, and without its 48 deepest atoms.", "cell": [[11.281, 0.0, 0.0], [0.0, 11.281, 0.0], [0.0, 0.0, 27.0]], "added": ["F 3.32 7.05 13.57", "F 3.32 1.41 13.57", "F 3.32 4.23 13.57", "F 3.32 9.87 13.57", "F 10.85 4.23 13.56", "F 10.85 9.87 13.56", "F 10.85 7.05 13.56", "F 10.85 1.41 13.56", "F 7.10 9.87 13.34", "F 7.10 4.23 13.34", "F 7.10 7.05 13.34", "F 7.10 1.41 13.34", "F 1.45 8.46 12.43", "F 1.45 0.00 12.43", "F 1.45 2.82 12.43", "F 1.45 5.64 12.43", "F 5.16 5.64 12.37", "F 5.16 8.46 12.37", "F 5.16 2.82 12.37", "F 5.16 0.00 12.37", "F 9.02 5.64 12.34", "F 9.02 2.82 12.34", "F 9.02 0.00 12.34", "F 9.02 8.46 12.34", "F 3.28 7.05 11.24", "F 3.28 9.87 11.24", "F 3.28 1.41 11.24", "F 3.28 4.23 11.24", "F 10.91 7.05 11.23", "F 10.91 1.41 11.23", "F 10.91 9.87 11.23", "F 10.91 4.23 11.23"], "others": ["Al 3.32 5.64 12.41", "Al 3.32 8.46 12.41", "Al 3.32 0.00 12.41", "Al 3.32 2.82 12.41", "Al 10.87 5.64 12.40", "Al 10.87 8.46 12.40", "Al 10.87 0.00 12.40", "Al 10.87 2.82 12.40", "Al 7.09 5.64 12.21", "Al 7.09 8.46 12.21", "Al 7.09 0.00 12.21", "Al 7.09 2.82 12.21", "Al 7.05 9.87 9.87", "Al 7.05 1.41 9.87", "Al 7.05 4.23 9.87", "Al 7.05 7.05 9.87", "Al 5.55 2.82 8.05", "Al 5.55 5.64 8.05", "Al 5.55 8.46 8.05", "Al 5.55 11.28 8.05", "Al 8.54 5.64 8.04", "Al 8.54 8.46 8.04", "Al 8.54 11.28 8.04", "Al 8.54 2.82 8.04", "Al 2.79 11.28 8.00", "Al 2.79 2.82 8.00", "Al 2.79 5.64 8.00", "Al 2.79 8.46 8.00", "Al 0.02 8.46 8.00", "Al 0.02 11.28 8.00", "Al 0.02 2.82 8.00", "Al 0.02 5.64 8.00"]}, "run_times": ["r²SCAN+rVV10 relaxation of the starting surface in our DFT code, with other functionals' single points (80 atoms): 483 s on 16 vCPUs (AMD EPYC).", "r²SCAN+rVV10 relaxations of a gas in our DFT code, with other functionals' single points, 7 runs (1 to 4 atoms): 29 to 1,851 s each on 8 vCPUs (AMD EPYC, Intel Xeon).", "relaxations with the treatment undone, on the learned potential PET-MAD-S (1.6): 51 s on 32 vCPUs (AMD EPYC 9755).", "r²SCAN+rVV10 relaxations of the surfaces that products leave behind, in our DFT code, with other functionals' single points, 2 runs (79 to 111 atoms): 446 to 3,231 s each on 32 vCPUs (AMD EPYC 9755, Intel Xeon).", "basin hopping on the learned potentials PET-MAD-XS and PET-MAD-S (1.6), 2 runs (112 atoms): 2,621 to 4,231 s each on 16 vCPUs (AMD EPYC).", "random changes to structures, with no calculation: 9 s on 4 vCPUs (AMD EPYC).", "relaxations with a learned potential, and not DFT, 2 runs (112 atoms): 2 to 30 s each on one shared H100.", "r²SCAN+rVV10 relaxations of a coverage's candidates in our DFT code, with other functionals' single points (112 atoms): 2,286 s on 32 vCPUs (AMD EPYC 9755)."]}